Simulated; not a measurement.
{"material": "amorphous Ni₈₀Ta₉P₆Al₅", "nominal_atomic_percent": {"Al": 5.0, "Ni": 80.0, "P": 6.0, "Ta": 9.0}, "how_its_cells_were_made": "The learned potential PET-MAD-S 1.6 cooled 6 melts of about 100 atoms (starting temperature 2000 to 2300 K) at 22 to 69 K/ps, with its pressure corrected to DFT's, to 45% of their starting temperature, and then to 300 K in a few ps. VASP, in r²SCAN at one k-point, with collinear spin from a ferromagnetic start, then relaxed each glass's atoms and volume at 0 K. So fast a quench leaves more disorder than a real glass has, and the composition may really crystallise or unmix.", "cell": "Number 4 of 6. One cell's values scatter about the glass's.", "atoms_in_the_cell": {"Al": 5, "Ni": 80, "P": 6, "Ta": 9}, "structure": {"method": "A learned potential's quench, relaxed in r²SCAN by VASP.", "cubic_cell_side_angstrom": 10.452, "positions_angstrom": {"Al": [[1.24, 4.11, 4.4], [2.22, 5.0, 1.71], [0.97, 1.15, 1.87], [2.09, 9.08, 9.46], [3.9, 8.76, 2.46]], "Ni": [[0.61, 3.08, 6.42], [6.65, 3.03, 2.2], [4.55, 1.86, 1.32], [7.63, 9.1, 3.96], [4.27, 6.4, 6.06], [6.84, 9.59, 9.11], [1.14, 1.57, 4.2], [4.97, 1.31, 6.1], [1.51, 9.28, 1.35], [2.4, 2.87, 0.56], [10.38, 2.64, 0.07], [0.17, 9.7, 8.27], [4.47, 4.16, 1.58], [3.24, 8.02, 4.65], [4.39, 6.42, 2.06], [2.31, 9.02, 7.08], [0.91, 7.33, 8.44], [4.78, 4.01, 5.62], [3.75, 1.61, 9.52], [4.52, 8.81, 6.48], [3.01, 0.03, 5.24], [7.11, 1.32, 0.45], [8.99, 1.98, 2.06], [6.12, 7.64, 5.17], [7.59, 6.24, 3.96], [0.36, 3.48, 2.25], [9.73, 8.28, 10.33], [9.45, 2.86, 4.43], [8.51, 4.19, 6.71], [9.56, 5.19, 4.78], [7.42, 1.91, 6.3], [5.11, 9.8, 4.35], [7.62, 9.24, 0.93], [0.31, 5.46, 6.94], [9.03, 9.42, 5.93], [0.67, 0.16, 6.09], [2.13, 7.2, 2.66], [3.32, 5.31, 3.99], [2.71, 2.92, 2.89], [2.99, 5.07, 9.82], [3.55, 7.26, 8.41], [7.18, 5.06, 8.86], [5.45, 8.44, 0.35], [5.68, 10.4, 2.13], [8.09, 3.56, 0.34], [4.32, 9.7, 8.63], [3.5, 10.21, 0.61], [4.73, 5.15, 8.03], [9.73, 3.94, 8.68], [5.14, 6.08, 10.14], [7.2, 3.7, 4.63], [6.91, 1.09, 4.22], [1.18, 6.72, 0.36], [9.67, 5.24, 0.5], [9.64, 7.77, 4.08], [6.18, 7.8, 2.66], [3.29, 7.56, 0.34], [9.21, 6.29, 8.7], [8.6, 4.4, 2.65], [0.35, 8.04, 6.24], [1.46, 0.87, 9.95], [10.43, 1.66, 8.22], [1.71, 3.24, 8.71], [9.69, 9.72, 2.14], [9.43, 0.47, 4.15], [2.92, 2.53, 5.42], [7.94, 2.49, 8.76], [3.11, 0.53, 2.91], [6.21, 3.45, 7.36], [2.6, 4.64, 6.49], [8.59, 8.46, 8.13], [5.93, 1.25, 8.32], [0.1, 5.78, 2.71], [1.26, 6.48, 4.76], [5.6, 5.08, 3.6], [3.93, 2.97, 7.64], [7.5, 7.23, 10.08], [8.45, 0.39, 7.82], [6.52, 5.53, 6.23], [8.47, 7.23, 1.97]], "P": [[9.5, 1.56, 6.16], [0.82, 5.28, 9.26], [5.39, 0.25, 10.28], [7.8, 0.29, 2.45], [2.19, 6.79, 6.69], [0.1, 7.76, 1.93]], "Ta": [[4.87, 2.38, 3.8], [8.55, 6.88, 6.27], [5.55, 3.4, 9.88], [2.49, 1.01, 7.52], [9.37, 0.36, 10.19], [6.67, 9.85, 6.37], [6.82, 5.51, 1.36], [1.19, 9.34, 3.98], [6.02, 7.37, 8.04]]}}, "density": {"method": "The volume that VASP's r²SCAN gave after the learned potential's quench.", "known_error": "Against 31 measured amorphous metals it was 3% high on average, and its root-mean-square error in a change was 9%.", "g_per_cm3": 9.66}}